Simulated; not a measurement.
{"formula": "CuC3N7H4", "space_group": "P-1", "property": "magnetic ground state among collinear orders", "method": {"name": "r²SCAN+rVV10", "program": "dft", "known_error": "On insulators without a U in our tests, it told rightly whether a magnet has a net moment or is an antiferromagnet in 124 of 135, missed measured ordered moments by 0.4 μB on average, and gave an order to 9 of 22 that really have none. Its competing phases and elements may have used one too. Put on one zero, their energies agreed within 0.13 meV per atom in nine of ten, but about one magnetic run in fifty ended in another state."}, "notes": ["The moments are spins alone, and a site's is that within a sphere whose radius is about 0.4 of its atom's shortest bond.", "A label such as N1 counts that element's sites, in the structure's order.", "r²SCAN makes azides too stable beside N₂. So an azide can seem stable though the real one would release energy by giving off N₂.", "Without a U, the gap in r²SCAN+rVV10 of a compound with moments on an open d shell can be several times too narrow."], "caution": "Some of these results are doubtful; see the notes after them.", "values": {"magnetic_order": "antiferromagnetic", "kind_of_order_is_decided_in_this_method": true, "net_moment_μB_per_formula_unit": 0.0, "site_moments_μB": {"Cu": [0.55, -0.55], "N1": [0.04, -0.04], "N3": [0.04, -0.04], "N4": [0.04, -0.04]}, "list_of_orders": [{"order": "the ground state's order (spins opposed in all of the Cu–Cu pairs at 3.11 Å, none at 3.20 Å, all at 6.81 Å and all at 7.34 Å)", "energy_meV_per_magnetic_atom": -6.2}, {"order": "spins opposed in all of the Cu–Cu pairs at 3.11 Å, none at 3.20 Å, none at 6.81 Å and all at 7.34 Å", "energy_meV_per_magnetic_atom": -5.8}, {"order": "spins opposed in all of the Cu–Cu pairs at 3.11 Å, all at 3.20 Å, all at 6.81 Å and all at 7.34 Å", "energy_meV_per_magnetic_atom": -5.6}, {"order": "spins opposed in all of the Cu–Cu pairs at 3.11 Å, all at 3.20 Å, none at 6.81 Å and all at 7.34 Å", "energy_meV_per_magnetic_atom": -5.3}, {"order": "parallel spins", "energy_meV_per_magnetic_atom": 0}]}, "structure": {"cell": {"a": 5.827, "b": 7.331, "c": 8.169, "alpha": 75.57, "beta": 74.93, "gamma": 82.43}, "sites": [["Cu", "2i", 0.2279, 0.4698, 0.0796], ["C", "2i", 0.1117, 0.4134, 0.6244], ["C", "2i", 0.2019, 0.3875, 0.4557], ["C", "2i", 0.4213, 0.2654, 0.4072], ["N", "2i", 0.0002, 0.312, 0.0514], ["N", "2i", 0.0552, 0.8399, 0.8574], ["N", "2i", 0.0852, 0.4767, 0.3328], ["N", "2i", 0.1142, 0.984, 0.7739], ["N", "2i", 0.4071, 0.9014, 0.1969], ["N", "2i", 0.4399, 0.7786, 0.1285], ["N", "2i", 0.4732, 0.6484, 0.0569], ["H", "2i", 0.1965, 0.3405, 0.7283], ["H", "2i", 0.3861, 0.1592, 0.3455], ["H", "2i", 0.489, 0.194, 0.5208], ["H", "2i", 0.4415, 0.6497, 0.6881]], "relaxed_in": "r²SCAN+rVV10", "starting_structure": "a measured one from the Crystallography Open Database"}, "ground_state": {"method": "r²SCAN+rVV10", "program": "dft", "energy_above_hull_meV_per_atom": 400}, "notes_on_the_results": {"notes": ["By their coarse meshes of k-points, the list's energies can be several meV off.", "Its volume ends 5% smaller than in the measured structure from which it began. The calculation leaves out thermal and zero-point expansion.", "Spins are opposed in all of the Cu–Cu pairs at 3.14 Å and in none at 3.18 Å. The spins form (111) layers 2.1 to 2.6 Å apart, two up and two down.", "This is the lowest state found from 17 collinear starts. The list's distances and energies, per Cu, are from rougher runs with fewer k-points, on the structure relaxed from parallel spins. With the two compared states relaxed and with the full k-points, this state lies 8.1 meV per Cu below parallel spins. The list leaves out further states, from −5.1 up."]}}